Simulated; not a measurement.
{"property": "hyperfine couplings of a paramagnetic defect, as ESR and ENDOR would see them", "host": "tetragonal SrTiO₃", "formula": "SrTiO3", "defect": "Hg on a site of Ti", "symbol": "Hg_Ti", "charge": -1, "spin_S": "1/2", "method": "Every coupling is calculated by DFT, and not measured, in the plane-wave PAW program VASP 6.6.1 (a patched build), with the tensors as in Szász, Hornos, Marsman and Gali (Phys. Rev. B 88, 075202). Each is under its method's name: the screened hybrid HSE06; DD-PBE0, an unscreened hybrid with a share of 1/ε∞ = 0.177 of exact exchange (with ε∞ from r²SCAN in our DFT code); the meta-GGA r²SCAN; or the GGA PBEsol. With less exact exchange a trapped carrier tends to spread further. The cell has 130 sites, on r²SCAN's lattice from our DFT code, with the Γ point alone, a cutoff of 400 eV and the PAW files Hg, O, Sr_sv_GW and Ti_sv. The starting structure and the spin came from an earlier search over sites, shapes and spins, in r²SCAN and HSE06 in our DFT code. HSE06 relaxed it at that spin, aiming at forces under 0.05 eV/Å. Each method was then made self-consistent at that one structure and spin, from HSE06's orbitals. The contact term includes VASP's perturbative term for the core's polarisation at O and Ti, which VASP finds with a GGA's potential in every method. It leaves out the frozen core's polarisation at Hg and Sr. The calculation is scalar-relativistic, with no spin–orbit coupling, and so has no g shift and no orbital term. It has no vibrations either. Nuclear spins, moments and abundances are from EasySpin's table, after Stone (IAEA INDC(NDS)-0658 and 0650).", "lab_check": "For nuclei other than transition-metal guests' own, the method passed its check against 73 measured couplings of 45 centres: HSE06's median error in a coupling's size was 7%, with 65 within 30%. DD-PBE0's was 7%, r²SCAN's 10% and PBEsol's 19%. HSE06's median error in 16 measured quadrupole couplings' sizes was 8%, and 58 of 71 centres had the point group of their source's model. Signs weren't checked, and many of the measured values were read from abstracts or from others' tables. Another 8 measured centres have no finished calculation.", "known_error": "In tests in HSE06 on a few centres, the largest coupling of the atom with the most spin changed by up to 7% in a cell twice as large (5 centres, in SiC, AlN, Si₃N₄ and HfO₂), by up to 3% with a higher cutoff and finer grids (9 centres), and by under 1% when relaxed further (10). In the first two of those tests, weaker couplings changed by up to 11% and 6%. All of those were at the Γ point. For five more centres in smaller cells of InGaZnO₄, In₂O₃ and ZnO, three of them at a mean-value point, the higher cutoff and finer grids changed none by over 4%. In narrower gaps the spin reaches further, and the errors are larger: for Se⁺ in Si, in PBEsol, 512 sites on a mesh changed the nearest Si's coupling by about 20%, and a weaker one by over a factor of two. Each PAW file was tested on a few small radicals or free ions, against all-electron X2C in PySCF in the same functional, with the coupling's operator by our own code. Each isotope below has VASP's error in a for the worst test with s-like spin, and for the worst with pure p or d spin, whose a comes from polarisation alone, where there was such a test. Those errors are percentages of the all-electron HSE06 value, and a positive one lies on the side away from zero. With p or d spin, much of r²SCAN's and PBEsol's difference from HSE06 in a is this error in the core's treatment, so b and the atoms' spins compare the functionals more fairly. The field gradients weren't tested in that way. Quadrupole couplings of B, Zn, Ga, Ge and In may be somewhat off. Searching 47 defects again, with three times the random moves, found a state that was over 0.1 eV lower at 5 of their 154 stable charges (3%), all in oxides.", "definitions": "Couplings are for H = S·A·I, with the state's whole spin S, and include the sign of the isotope's magnetic moment. The isotropic part a is the contact term. The axial part b is half of the dipolar principal value of largest size, so an axial tensor has a + 2b along its axis and a − b across it. At g = 2, 28.0 MHz splits a line by 1 mT. Vzz is the electric field gradient's principal value of largest size, and η is |Vxx − Vyy|/|Vzz|. In the methods other than HSE06, b and Vzz are from the principal values whose axes lie nearest to HSE06's. An atom's spin is the net spin, in electrons, of all the space that is nearer to it than to any other atom, so a vacancy's is shared among its neighbours. The parts by angular momentum are those within its PAW sphere, which misses much of a diffuse orbital and can take in some of a neighbour's. Places are in Å from the defect's middle. They and the axes are in the Cartesian frame of the primitive cell below. A small v is a vacancy.", "notes": ["In the search this charge was never the lowest, at any Fermi level in the gap, so it would be seen only out of equilibrium, as after light or irradiation.", "The a of Hg is rough here, as it leaves out the core's polarisation. VASP's term for that is 35% of it in HSE06, 40% of it in DD-PBE0, 44% of it in r²SCAN and 77% of it in PBEsol.", "In the search for starts, HSE06's perfect cell of this host gained energy by distorting, so some of the distortion here may be the host's own."], "structure_in_HSE06": {"in_words": "One Hg lies on a 6-fold site of Ti, with 6 O at 2.09 to 2.26 Å.", "atoms_as_element_x_y_z_spin": ["Hg 0.00 0.00 0.00 0.27", "O 1.41 1.53 -0.27 0.18", "O 1.51 -1.42 0.32 0.16", "O -1.56 1.42 -0.21 0.14", "O -1.44 -1.51 0.34 0.15", "O -0.15 -0.35 -2.21 -0.01", "O -0.03 0.40 2.23 -0.01", "Sr -2.75 0.02 1.96 0.00", "Sr 0.04 -2.79 1.96 0.00", "Sr -2.75 0.03 -2.02 0.00", "Sr 2.81 0.01 1.97 0.00", "Sr 2.80 0.05 -1.98 0.00", "Sr 0.00 2.81 -1.98 0.00", "Sr 0.01 -2.81 -1.99 0.00", "Sr 0.01 2.86 1.95 0.00"]}, "spin_on_all_atoms_by_element": {"HSE06": {"Hg": 0.27, "O": 0.7, "Sr": -0.01, "Ti": 0.04}, "DD-PBE0": {"Hg": 0.27, "O": 0.7, "Sr": -0.01, "Ti": 0.04}, "r²SCAN": {"Hg": 0.26, "O": 0.71, "Sr": -0.01, "Ti": 0.05}, "PBEsol": {"Hg": 0.24, "O": 0.71, "Sr": -0.01, "Ti": 0.06}}, "isotopes": {"¹⁹⁹Hg": {"I": "1/2", "γ/2π_MHz/T": 7.712, "natural_abundance_percent": 16.87, "tests_on_radicals": {"with s-like spin": {"all_electron_a_in_HSE06_MHz": 6331, "VASP's_error_percent": {"HSE06": 7, "r²SCAN": 8, "PBEsol": 13}}, "VASP's_error_in_b_in_HSE06_percent": 9}}, "¹⁷O": {"I": "5/2", "γ/2π_MHz/T": -5.774, "Q_barn": -0.0256, "natural_abundance_percent": 0.038, "tests_on_radicals": {"with s-like spin": {"all_electron_a_in_HSE06_MHz": -275, "VASP's_error_percent": {"HSE06": 3, "r²SCAN": 15, "PBEsol": 6}}, "with pure p spin": {"all_electron_a_in_HSE06_MHz": -58.8, "VASP's_error_percent": {"HSE06": 5, "r²SCAN": 69, "PBEsol": 19}}, "VASP's_error_in_b_in_HSE06_percent": 2}}, "⁴⁷Ti": {"I": "5/2", "γ/2π_MHz/T": -2.404, "Q_barn": 0.302, "natural_abundance_percent": 7.44, "tests_on_radicals": {"with pure d spin": {"all_electron_a_in_HSE06_MHz": 54.8, "VASP's_error_percent": {"HSE06": 21, "r²SCAN": -7}}, "with s-like spin": {"all_electron_a_in_HSE06_MHz": -40.1, "VASP's_error_percent": {"HSE06": -18, "r²SCAN": 28, "PBEsol": -20}}, "VASP's_error_in_b_in_HSE06_percent": 6}}, "⁸⁷Sr": {"I": "9/2", "γ/2π_MHz/T": -1.851, "Q_barn": 0.305, "natural_abundance_percent": 7.0, "tests_on_radicals": {"with s-like spin": {"all_electron_a_in_HSE06_MHz": -405, "VASP's_error_percent": {"HSE06": -2, "r²SCAN": 24, "PBEsol": -1}}, "VASP's_error_in_b_in_HSE06_percent": 8}}}, "about_the_shells": "No symmetry was imposed on the runs. The approximate point group has those of the crystal's operations that keep the nearby atoms within 0.07 Å (0.2 Å in a flexible network, if its bonds match), and the main spins and their couplings within 15%, in HSE06 or on a mesh if one was run. Spins and tensors are averaged over it, since the supercell and its k-point often have less symmetry than the defect. Where they split like nuclei by more than that, the group found is too low. A shell is the nuclei of one element that lie about as far from the defect's middle and whose principal values match within about 5% of the largest, by symmetry or by chance. Its values are their mean, and its place, neighbours and axis are those of one of them. Only the defect's own atoms, those with the most spin and the most strongly coupled are given, and none that lies nearly as close to the defect's image in the next cell. The values are for one frozen structure, whose spin can be gathered on fewer atoms than ESR finds. A real centre that hops or tunnels between like distortions shows their average, and one on another of the host's sites may differ.", "approximate_point_group": "C1", "shells": [{"nucleus": "¹⁹⁹Hg", "count": 1, "role": "the defect's own and the one with the most spin in HSE06", "place_Å": "0.00 0.00 0.00", "neighbours": "6 O at 2.09 to 2.26 Å", "spin_on_each_atom": {"HSE06": 0.274, "DD-PBE0": 0.267, "r²SCAN": 0.256, "PBEsol": 0.243}, "spin_in_its_sphere_in_HSE06": {"s": -0.025, "p": -0.019, "d": 0.299}, "isotropic_a_MHz": {"HSE06": -1711, "DD-PBE0": -1432, "r²SCAN": -1220, "PBEsol": -637}, "axial_b_MHz": {"HSE06": -164, "DD-PBE0": -160, "r²SCAN": -152, "PBEsol": -147}, "principal_values_in_HSE06_MHz": [-2039, -1566, -1528], "axis_of_b_in_HSE06": "0.00 0.16 0.99"}, {"nucleus": "¹⁷O", "count": 2, "place_Å": "1.41 1.53 -0.27", "from_the_nearest_atom_with_the_most_spin_Å": 2.09, "neighbours": "1 Ti at 1.91 Å, 1 Hg at 2.09 Å and 4 Sr at 2.56 to 3.04 Å", "spin_on_each_atom": {"HSE06": 0.17, "DD-PBE0": 0.166, "r²SCAN": 0.161, "PBEsol": 0.15}, "spin_in_its_sphere_in_HSE06": {"s": 0.008, "p": 0.153}, "isotropic_a_MHz": {"HSE06": -54.4, "DD-PBE0": -49.6, "r²SCAN": -56.8, "PBEsol": -39.2}, "core's_part_of_a_in_HSE06_MHz": 24.6, "axial_b_MHz": {"HSE06": -28.7, "DD-PBE0": -27.8, "r²SCAN": -26.9, "PBEsol": -24.1}, "principal_values_in_HSE06_MHz": [-112, -25.8, -25.7], "axis_of_b_in_HSE06": "0.65 0.73 -0.22", "quadrupole_coupling_eQVzz/h_MHz": {"HSE06": -6.4, "DD-PBE0": -6.26, "r²SCAN": -6.07, "PBEsol": -5.74}, "η_in_HSE06": 0.03}, {"nucleus": "¹⁷O", "count": 2, "place_Å": "-1.44 -1.51 0.34", "from_the_nearest_atom_with_the_most_spin_Å": 2.12, "neighbours": "1 Ti at 1.87 Å, 1 Hg at 2.12 Å and 3 Sr at 2.54 to 3.04 Å", "spin_on_each_atom": {"HSE06": 0.144, "DD-PBE0": 0.142, "r²SCAN": 0.139, "PBEsol": 0.132}, "spin_in_its_sphere_in_HSE06": {"s": 0.008, "p": 0.13}, "isotropic_a_MHz": {"HSE06": -56.3, "DD-PBE0": -51.9, "r²SCAN": -57.2, "PBEsol": -42.2}, "core's_part_of_a_in_HSE06_MHz": 20.7, "axial_b_MHz": {"HSE06": -24.3, "DD-PBE0": -23.7, "r²SCAN": -23.1, "PBEsol": -21.1}, "principal_values_in_HSE06_MHz": [-105, -32.0, -31.9], "axis_of_b_in_HSE06": "0.67 0.67 -0.30", "quadrupole_coupling_eQVzz/h_MHz": {"HSE06": -5.45, "DD-PBE0": -5.34, "r²SCAN": -5.2, "PBEsol": -4.91}, "η_in_HSE06": 0.05}, {"nucleus": "⁴⁷Ti", "count": 1, "place_Å": "-2.76 2.82 0.00", "from_the_nearest_atom_with_the_most_spin_Å": 3.95, "neighbours": "6 O at 1.86 to 2.03 Å", "spin_on_each_atom": {"HSE06": 0.013, "DD-PBE0": 0.014, "r²SCAN": 0.015, "PBEsol": 0.015}, "spin_in_its_sphere_in_HSE06": {"s": 0.002, "p": 0.005, "d": 0.012}, "isotropic_a_MHz": {"HSE06": -8.42, "DD-PBE0": -8.2, "r²SCAN": -9.29, "PBEsol": -6.98}, "core's_part_of_a_in_HSE06_MHz": 0.68, "axial_b_MHz": {"HSE06": -1.63, "DD-PBE0": -1.64, "r²SCAN": -1.64, "PBEsol": -1.65}, "principal_values_in_HSE06_MHz": [-11.7, -6.83, -6.74], "axis_of_b_in_HSE06": "-0.66 0.74 0.15", "quadrupole_coupling_eQVzz/h_MHz": {"HSE06": -16.9, "DD-PBE0": -16.8, "r²SCAN": -17.0, "PBEsol": -16.3}, "η_in_HSE06": 0.08}, {"nucleus": "¹⁷O", "count": 1, "place_Å": "-0.15 -0.35 -2.21", "from_the_nearest_atom_with_the_most_spin_Å": 2.24, "neighbours": "1 Ti at 1.78 Å, 1 Hg at 2.24 Å and 3 Sr at 2.47 to 2.99 Å", "spin_on_each_atom": {"HSE06": -0.008, "DD-PBE0": -0.007, "r²SCAN": -0.006, "PBEsol": -0.004}, "spin_in_its_sphere_in_HSE06": {"s": -0.001, "p": -0.005}, "isotropic_a_MHz": {"HSE06": 9.98, "DD-PBE0": 8.59, "r²SCAN": 8.26, "PBEsol": 4.56}, "core's_part_of_a_in_HSE06_MHz": -0.71, "axial_b_MHz": {"HSE06": 0.51, "DD-PBE0": 0.42, "r²SCAN": 0.39, "PBEsol": 0.17}, "principal_values_in_HSE06_MHz": [11.0, 9.53, 9.41], "axis_of_b_in_HSE06": "0.12 0.00 0.99", "quadrupole_coupling_eQVzz/h_MHz": {"HSE06": -1.44, "DD-PBE0": -1.44, "r²SCAN": -1.47, "PBEsol": -1.48}, "η_in_HSE06": 0.42}, {"nucleus": "⁴⁷Ti", "count": 1, "place_Å": "2.82 -2.74 -0.05", "from_the_nearest_atom_with_the_most_spin_Å": 3.93, "neighbours": "6 O at 1.87 to 2.08 Å", "spin_on_each_atom": {"HSE06": 0.013, "DD-PBE0": 0.013, "r²SCAN": 0.014, "PBEsol": 0.015}, "spin_in_its_sphere_in_HSE06": {"s": 0.002, "p": 0.005, "d": 0.011}, "isotropic_a_MHz": {"HSE06": -7.18, "DD-PBE0": -6.94, "r²SCAN": -7.75, "PBEsol": -5.77}, "core's_part_of_a_in_HSE06_MHz": 0.62, "axial_b_MHz": {"HSE06": -1.61, "DD-PBE0": -1.6, "r²SCAN": -1.59, "PBEsol": -1.56}, "principal_values_in_HSE06_MHz": [-10.4, -5.65, -5.49], "axis_of_b_in_HSE06": "-0.67 0.71 0.20", "quadrupole_coupling_eQVzz/h_MHz": {"HSE06": -20.3, "DD-PBE0": -20.1, "r²SCAN": -20.5, "PBEsol": -19.5}, "η_in_HSE06": 0.22}, {"nucleus": "¹⁷O", "count": 1, "place_Å": "-0.03 0.40 2.23", "from_the_nearest_atom_with_the_most_spin_Å": 2.26, "neighbours": "1 Ti at 1.76 Å, 1 Hg at 2.26 Å and 3 Sr at 2.48 to 2.88 Å", "spin_on_each_atom": {"HSE06": -0.007, "DD-PBE0": -0.006, "r²SCAN": -0.005, "PBEsol": -0.003}, "spin_in_its_sphere_in_HSE06": {"s": -0.001, "p": -0.004}, "isotropic_a_MHz": {"HSE06": 9.5, "DD-PBE0": 8.19, "r²SCAN": 7.86, "PBEsol": 4.38}, "core's_part_of_a_in_HSE06_MHz": -0.56, "axial_b_MHz": {"HSE06": 0.45, "DD-PBE0": 0.38, "r²SCAN": 0.37, "PBEsol": 0.2}, "principal_values_in_HSE06_MHz": [10.4, 9.14, 8.98], "axis_of_b_in_HSE06": "0.08 0.04 1.00", "quadrupole_coupling_eQVzz/h_MHz": {"HSE06": 0.95, "DD-PBE0": 0.99, "r²SCAN": 1.01, "PBEsol": 1.14}, "η_in_HSE06": 0.72}, {"nucleus": "⁸⁷Sr", "count": 2, "place_Å": "0.04 -2.79 1.96", "from_the_nearest_atom_with_the_most_spin_Å": 3.41, "neighbours": "11 O at 2.54 to 2.91 Å", "spin_on_each_atom": {"HSE06": -0.002, "DD-PBE0": -0.002, "r²SCAN": -0.002, "PBEsol": -0.001}, "spin_in_its_sphere_in_HSE06": {"s": -0.001, "d": -0.001}, "isotropic_a_MHz": {"HSE06": 1.05, "DD-PBE0": 0.99, "r²SCAN": 1.73, "PBEsol": 1.0}, "axial_b_MHz": {"HSE06": 0.01, "DD-PBE0": 0.01, "r²SCAN": 0.01, "PBEsol": 0.01}, "principal_values_in_HSE06_MHz": [1.08, 1.05, 1.03], "quadrupole_coupling_eQVzz/h_MHz": {"HSE06": -14.3, "DD-PBE0": -14.3, "r²SCAN": -14.9, "PBEsol": -13.9}, "η_in_HSE06": 0.43}], "agreement_between_methods": {"about": "Each is against HSE06. The overlap is 1 − Σ|s − s′|/Σ(|s| + |s′|) over all atoms, and is 1 where their spins are the same. The counts and the mean are over the shells above that have a principal value of 5 MHz or more in HSE06, and the mean is of the changes' sizes, in the principal value whose axis lies nearest to that of HSE06's largest.", "DD-PBE0": {"overlap_of_the_atoms'_spins": 0.98, "shells_with_the_same_sign_of_a": "7 of 7", "same_strongest_shell": true, "mean_change_in_the_largest_principal_value_percent": 8}, "r²SCAN": {"overlap_of_the_atoms'_spins": 0.95, "shells_with_the_same_sign_of_a": "7 of 7", "same_strongest_shell": true, "mean_change_in_the_largest_principal_value_percent": 11}, "PBEsol": {"overlap_of_the_atoms'_spins": 0.91, "shells_with_the_same_sign_of_a": "7 of 7", "same_strongest_shell": true, "mean_change_in_the_largest_principal_value_percent": 33}}, "host_crystal": {"space_group": "I4/mcm", "primitive_cell_Å": ["-5.5178 0.0000 0.0000", "0.0000 -5.5178 0.0000", "2.7589 2.7589 3.9129"], "supercell_matrix": [[-2, 1, 0], [-1, -1, 1], [2, 1, 3]], "nearest_image_Å": 12.3}, "run_times": ["a rough start in PBEsol or PBEsol+U, an HSE06 relaxation, and the couplings in HSE06 and then in the three other methods, in VASP (130 atoms): 9,161 s on 16 vCPUs (AMD EPYC)."]}